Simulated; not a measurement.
{"formula": "CaIr2", "space_group": "Fd-3m", "property": "optical response and colour of a metal", "method": {"name": "r²SCAN", "program": "dft", "known_error": "In our tests on 21 metals, its reflectance near 633 nm missed the measured one by 4 percentage points in the median, but by 19 to 28 in copper, TiN and AuAl₂, and in an earlier test by 38 in VN."}, "notes": ["The spectrum is that of independent particles, without local fields or spin–orbit coupling. The free electrons' damping isn't calculated, but taken as 0.1 eV. The transitions between bands are smeared by 0.1 eV, and their lifetimes, which would smooth peaks and dips, are left out.", "A reflectance is a flat surface's at normal incidence, and the colour is that of its mirror reflection in daylight. They and ε are means over polarisations. The film is free-standing and has that mean ε, and the sunlight is AM1.5G. The sphere is far smaller than the wavelength, and a value for a range is a mean over photon energy. The dip is the lowest clear local minimum from 390 to 750 nm, and its place is only rough.", "These are the figures of the magnetic order that is given, and can change much with that order. The plasma energy and colour can be far off if the moments are false.", "The lowest plasmon is taken as the first energy at which ε₁ rises through zero with an ε₂ under 2, or under 5 if that zero is sharp.", "The remaining notes are on the crystal's structure and ground state.", "A real form can lie above another if it is made at high pressure or temperature. DFT can also misrank two forms, as r²SCAN puts rutile above anatase, and hcp Co above bcc."], "caution": "The crystal's structure or ground state is in some doubt; see the notes after the results.", "structure": {"origin_choice": 2, "cell": {"a": 7.53}, "sites": [["Ca", "8a", 0.125, 0.125, 0.125], ["Ir", "16d", 0.5, 0.5, 0.5]], "relaxed_in": "r²SCAN", "starting_structure": "a calculated one from the Materials Project"}, "values": {"unscreened_plasma_energy_of_free_electrons_eV": 3.83, "lowest_plasmon_eV": null, "interband_onset_eV": null, "reflectance_percent": {"450 nm": 69, "550 nm": 71, "633 nm": 72, "650 nm": 73}, "permittivity_at_633_nm": {"ε1": -17, "ε2": 38}, "dip_in_reflectance": {"wavelength_nm": 440, "reflectance_percent": 69}, "interband_ε2": {"0.5 eV": 51, "0.75 eV": 46, "1 eV": 36, "1.25 eV": 37, "1.5 eV": 67, "2 eV": 36, "3 eV": 14, "5 eV": 5.4}, "plasmonic_quality_−ε1/ε2_at_633_nm": 0.44, "colour_CIELAB": {"L*": 87, "a*": 0, "b*": 1, "C*": 1}, "sunlight_absorbed_by_an_opaque_piece_percent": 32, "daylight_through_a_10_nm_film_percent": 12, "absorption_of_a_small_sphere_in_water_um2_per_um3": {"400 to 700 nm": 9.3, "700 to 1350 nm": 2.4}, "mean_interband_ε2_from_800_to_2500_nm": 45}, "ground_state": {"method": "r²SCAN", "program": "dft", "energy_above_hull_meV_per_atom": 21, "magnetic_order": "ferromagnetic"}, "notes_on_the_results": {"notes": ["The mean ε₁ first rises through zero at 0.60 eV, but with an ε₂ of 56 that is too damped to count as a plasmon. The mean ε has no plasmon up to 24 eV.", "Up to 8 eV, the mean ε₂ of the transitions between bands has local peaks of 67 at 1.6 eV, 8.1 at 4.2 eV and 5.0 at 6.9 eV. It is already over 1 at 0.3 eV, the lowest energy that is looked at, so no onset is given.", "Between 0.5 and 5 eV, a small sphere of it in water absorbs with its most prominent peak at 3.73 eV, where its cross-section for each volume is 65 μm² per μm³ and ε is −3.7 + 6.2i. By 5 eV that cross-section has risen further, to 98. The sphere's plasmon needs ε₁ near −3.5 and a small ε₂.", "The remaining notes are on the crystal's structure and ground state.", "The crystal lies 21 meV per atom above another structure of this formula, one built by analogy with a form of MgIr₂, in space group P6_3/mmc.", "DFT often gives a metal weak moments that the real one lacks, so this one's may not be real.", "Spin–orbit coupling takes the ground state's density of states at the Fermi level from 0.61 to 0.90 per eV per atom. So large a change may come from a sharp peak, and is then unreliable.", "Spin–orbit coupling takes the ground state's largest spin moment from 0.22 to 0.10 μB."]}, "run_times": {"this_property": ["r²SCAN single point with independent-particle optics (6 atoms, 1,024 k-points, 62 empty bands, spin-polarised): 6.0 min on 4 vCPUs (AMD EPYC)."]}}